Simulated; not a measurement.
{"formula": "Mn3CP", "space_group": "Cmcm", "property": "optical response and colour of a metal", "method": {"name": "r²SCAN", "program": "dft", "known_error": "In our tests on 21 metals, its reflectance near 633 nm missed the measured one by 4 percentage points in the median, but by 19 to 28 in copper, TiN and AuAl₂, and in an earlier test by 38 in VN."}, "notes": ["The spectrum is that of independent particles, without local fields or spin–orbit coupling. The free electrons' damping isn't calculated, but taken as 0.1 eV. The transitions between bands are smeared by 0.1 eV, and their lifetimes, which would smooth peaks and dips, are left out.", "A reflectance is a flat surface's at normal incidence, and the colour is that of its mirror reflection in daylight. They and ε are means over polarisations. The film is free-standing and has that mean ε, and the sunlight is AM1.5G. The sphere is far smaller than the wavelength, and a value for a range is a mean over photon energy.", "These are the figures of the magnetic order that is given, and can change much with that order. The plasma energy and colour can be far off if the moments are false.", "The lowest plasmon is taken as the first energy at which ε₁ rises through zero with an ε₂ under 2, or under 5 if that zero is sharp. The strongest peak of energy loss can lie far higher. Over 8 eV ε₁ often grazes zero, so the plasmon can be many eV wide, and another zero could have counted. Its energy hasn't been tested against measurement.", "The remaining notes are on the crystal's structure and ground state.", "r²SCAN can give a metal moments that are too large, or that the real one lacks, and can choose the wrong order."], "caution": "The crystal's structure or ground state is in some doubt; see the notes after the results.", "values": {"unscreened_plasma_energy_of_free_electrons_eV": 1.91, "least_unscreened_plasma_energy_over_polarisations_eV": 1.66, "polarisation_of_plasmon_and_onset": "along b", "lowest_plasmon_eV": 21.37, "interband_onset_eV": null, "reflectance_percent": {"450 nm": 47, "550 nm": 51, "633 nm": 54, "650 nm": 55}, "permittivity_at_633_nm": {"ε1": 1.3, "ε2": 22}, "interband_ε2": {"0.5 eV": 49, "0.75 eV": 35, "1 eV": 38, "1.25 eV": 34, "1.5 eV": 29, "2 eV": 21, "3 eV": 15, "5 eV": 9.4}, "colour_CIELAB": {"L*": 77, "a*": -1, "b*": 4, "C*": 4}, "sunlight_absorbed_by_an_opaque_piece_percent": 45, "daylight_through_a_10_nm_film_percent": 23, "width_of_hyperbolic_range_eV": 0.0, "absorption_of_a_small_sphere_in_water_um2_per_um3": {"400 to 700 nm": 14, "700 to 1350 nm": 4.0}, "mean_interband_ε2_from_800_to_2500_nm": 36}, "structure": {"cell": {"a": 3.062, "b": 9.902, "c": 7.249}, "sites": [["Mn", "4c", 0, 0.0635, 0.25], ["Mn", "8f", 0, 0.3696, 0.0574], ["C", "4a", 0, 0, 0], ["P", "4c", 0, 0.7409, 0.25]], "relaxed_in": "r²SCAN", "starting_structure": "a calculated one from the Alexandria database"}, "ground_state": {"method": "r²SCAN", "program": "dft", "energy_above_hull_meV_per_atom": 48, "magnetic_order": "antiferromagnetic"}, "notes_on_the_results": {"notes": ["The free electrons' plasma energy is 1.91 eV (2.0 along a, 2.0 along b and 1.7 along c). The plasmon is given for light polarised along b, where the crystal conducts best. That polarisation's ε₁ first rises through zero at 0.18 eV, but with an ε₂ of 128 that is too damped to count as a plasmon. The lowest zero that is sharp, or has little loss, is the plasmon at 21.37 eV.", "For light polarised along b, the ε₂ of the transitions between bands is already over 1 at 0.3 eV, the lowest energy that is looked at, so no onset is given. A clear window, in which it stays under 1 just above the plasmon, is looked for only where the plasmon lies under 5 eV.", "At 633 nm, by axis, ε is 5.1 + 19i along a, −1.7 + 23i along b and 0.53 + 23i along c. Depending on the polarisation, it reflects 49% along a, 57% along b and 55% along c, a contrast of 9 points by the unrounded values.", "The absorption of a small sphere of it in water has no strong, clear peak between 0.5 and 5 eV, but rises to 48 μm² per μm³ by 5 eV. The sphere's plasmon needs ε₁ near −3.5 and a small ε₂.", "From 4.83 eV to 5.73 eV, ε₁ is negative for one polarisation and positive for another, and that is the widest of several such stretches. But to count as hyperbolic it has to be larger in size than ε₂ in both, and no such range is 0.05 eV wide. Within that stretch it comes nearest at 5.04 eV, where ε is 2.3 + 8.1i along a, −0.74 + 9.6i along b and −1.3 + 9.9i along c.", "The remaining notes are on the crystal's structure and ground state.", "Against the structure on which the magnetic orders were first compared, the lowest one's relaxation strains the crystal by up to 1.4% and shifts atoms by up to 0.06 Å."]}, "run_times": {"this_property": ["r²SCAN single point with independent-particle optics (10 atoms, 864 k-points, 122 bands, k·p interpolation between the k-points, spin-polarised): 97 s on 16 vCPUs (AMD EPYC)."]}}